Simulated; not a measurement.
{"formula": "SiO2", "space_group": "P3_221", "property": "a dopant's or impurity's charge states, levels and formation energy", "of": {"defect": "Sc on Si's site"}, "series": ["Guests on Si's site in SiO2 (P3_221)", "Sc on Si's site in different crystals"], "results": {"r²SCAN": {"method": {"name": "r²SCAN supercell at one k-point, searched from several starting structures in PBEsol, with more supplied afterwards, corrected for its size, and set against HSE06's band edges, with the energies of the states that are stable or nearly so from a larger supercell of 162 atoms", "program": "VASP 6.6.1 for the supercells and the alignment of the band edges, and our DFT code for the host's permittivities, gap in HSE06 and competing phases, with our own scripts for the search, the relaxations and the size correction", "known_error": "As it's run here, 23 levels of single acceptors were 0.20 eV from measured ones on average, or 48% of their mean depth, and mostly too deep. It gave no value for 1 more, which may be the harder ones. The tests of the method as it's run here weren't blind: the calculation, and our rules for which values count, were refined after results on those cases had been seen, though nothing was fitted to them. With earlier builds and no larger supercell, a blind test missed our pass mark on 15 acceptors, whose depths were 0.20 eV from measured ones on average (75% of the mean depth), and mostly too large. Localised holes have come out as much as 0.8 eV too deep, which for Zn in Ga₂O₃ was 108% of the measured depth. Formation energies were checked only for 8 interstitial 3d metals in Si, and were 0.43 eV (16%) from measured ones on average, and mostly too low.", "formation_energies": "They are VASP's, all lowered by 0.19 eV, which is our DFT code's difference from it on single points at a charge of −1, each with its own elements. That is because VASP's PAW files here are lighter."}, "values": {"host_band_gap_in_HSE06_eV": 7.79, "stable_charges": [3, 0, -1], "transition_levels": [{"charges": "+3/0", "above_valence_band_eV": null, "below_conduction_band_eV": null}, {"charges": "0/-1", "rests_on": "the carrier's orbital in the distorted cell without it, which avoids self-interaction", "above_valence_band_eV": 2.54, "below_conduction_band_eV": 5.25, "kind": "hole localised at the defect"}], "formation_energy_with_fermi_level_at_valence_band_top_eV": {"+3": 1.28, "+2": 2.65, "+1": 2.99, "0": 3.12, "-1": 5.66}, "formation_energy_with_fermi_level_in_mid_gap_eV": 1.76, "growth_for_these_energies": {"favours_the_defect": "most", "chemical_potentials_from_elements_at_0_K_eV": {"Sc": -8.22, "Si": -6.86}, "in_equilibrium_with": ["O₂ gas at 1000 K and 1 bar", "solid Sc₂Si₂O₇ from the Materials Project"]}, "unpaired_electrons": {"+3": 2, "0": 1, "-1": 0}, "capture_of_a_carrier": {"charge_before": 0, "captures": "electron", "zero_phonon_line_eV": 5.25, "relaxation_energy_eV": 1.39, "mean_phonon_energy_meV": 82, "huang_rhys_factor": 16.8, "classical_barrier_to_nonradiative_capture_eV": 2.69, "emission_peak_if_radiative_eV": 3.86, "emission_width_at_300_K_eV": 0.83}, "further_charges_may_be_stable": true}, "bader_charges": {"method": "Bader's partition of r²SCAN's density in our DFT code, on VASP's structures and spins, in units of e. They are usually much smaller than formal charges.", "by_the_cell's_charge": {"+3": {"guest": 2.11, "atom_that_it_replaces": 3.37, "nearest_neighbours": [{"element": "O", "count": 2, "mean_charge": -1.45, "in_the_perfect_crystal": -1.68}]}, "−1": {"guest": 2.1, "atom_that_it_replaces": 3.37, "nearest_neighbours": [{"element": "O", "count": 4, "mean_charge": -1.55, "in_the_perfect_crystal": -1.68}]}}}, "second_code": {"method": "Our DFT code repeated the stable states in r²SCAN as single points on VASP's structures and spins, with its own PAW files and its own energies of the elements. It then searched each for a lower electronic state, with the spin free and the atoms held. The structures, the band edges, any change in a larger supercell and any hydrogen-like estimate are taken from the first calculation, so those aren't checked. For a localised carrier only the closed shell at its structure was repeated, since its energy is taken from that.", "levels_above_valence_band": {"(0/−1)": {"VASP_eV": 2.54, "dft_eV": 2.53, "difference_as_percent_of_the_gap": -0.1}}, "formation_energy_from_the_elements_in_mid_gap": {"dft_eV": 0.4, "difference_as_percent": -31.9}, "search_by_charge": {"+3": "It found no state more than 0.05 eV lower.", "−1": "It found no state more than 0.05 eV lower."}}}, "HSE06": {"method": {"name": "HSE06 supercell at one k-point, with the atoms relaxed from where r²SCAN left them after a search in PBEsol, and also from where the other hybrid did, and from the structures that were supplied afterwards, and corrected for its size, with r²SCAN's changes of energy in a larger supercell of 162 atoms", "program": "Our DFT code, after the semilocal runs in VASP 6.6.1, with our own scripts for the search, the relaxations and the size correction", "known_error": "As it's run here, 22 levels of single acceptors were 0.12 eV from measured ones on average, or 29% of their mean depth. It gave no value for 2 more, which may be the harder ones. The tests of the method as it's run here weren't blind: the calculation, and our rules for which values count, were refined after results on those cases had been seen, though nothing was fitted to them. It usually binds a localised hole less deeply than the study in r²SCAN does."}, "values": {"host_band_gap_eV": 7.82, "stable_charges": [3, 1, 0, -1], "transition_levels": [{"charges": "+3/+1", "above_valence_band_eV": 0.95, "below_conduction_band_eV": 6.87}, {"charges": "+1/0", "above_valence_band_eV": 1.29, "below_conduction_band_eV": 6.53}, {"charges": "0/-1", "above_valence_band_eV": 1.48, "below_conduction_band_eV": 6.35}], "capture_of_a_carrier": {"charge_before": 0, "captures": "electron", "zero_phonon_line_eV": 6.35, "relaxation_energy_eV": 1.43, "mean_phonon_energy_meV": 85, "huang_rhys_factor": 16.7, "classical_barrier_to_nonradiative_capture_eV": 4.24, "emission_peak_if_radiative_eV": 4.92, "emission_width_at_300_K_eV": 0.85}, "further_charges_may_be_stable": true}}, "DD-RSH-CAM": {"method": {"name": "DD-RSH-CAM supercell at one k-point, with the atoms relaxed from where r²SCAN left them after a search in PBEsol, and also from where the other hybrid did, and from its own state with a further hole, and from the structures that were supplied afterwards, and corrected for its size, with r²SCAN's changes of energy in a larger supercell of 162 atoms", "program": "Our DFT code, after the semilocal runs in VASP 6.6.1, with our own scripts for the search, the relaxations and the size correction", "known_error": "As it's run here, 20 levels of single acceptors were 0.53 eV from measured ones on average, or 122% of their mean depth, and mostly too deep. We count that as a miss. It gave no value for 4 more, which may be the harder ones. The tests of the method as it's run here weren't blind: the calculation, and our rules for which values count, were refined after results on those cases had been seen, though nothing was fitted to them. Localised holes have come out over 1 eV too deep, which for Li in MgO is over 150% of the measured depth."}, "values": {"host_band_gap_eV": 10.96, "stable_charges": [3, 0, -1], "transition_levels": [{"charges": "+3/0", "above_valence_band_eV": 3.08, "below_conduction_band_eV": 7.89}, {"charges": "0/-1", "above_valence_band_eV": 3.71, "below_conduction_band_eV": 7.25}], "capture_of_a_carrier": {"charge_before": 0, "captures": "electron", "zero_phonon_line_eV": 7.25, "relaxation_energy_eV": 1.78, "mean_phonon_energy_meV": 87, "huang_rhys_factor": 20.4, "classical_barrier_to_nonradiative_capture_eV": 4.22, "emission_peak_if_radiative_eV": 5.47, "emission_width_at_300_K_eV": 0.96}, "further_charges_may_be_stable": true}}}, "formation_energy_from_the_elements_in_mid_gap": {"about": "The guest comes from its element at 0 K, and any atom that it replaces returns to its own, so no compound limits their chemical potentials. The Fermi level is in the middle of HSE06's gap, and each method has its own lowest charge there. The elements have r²SCAN's structures and magnetic orders in each method, but for weak moments and moves worth under 0.05 eV, and any change that r²SCAN found in a larger supercell is added in each, unless the notes on HSE06 say otherwise. Unless it's noted otherwise, the r²SCAN and rev-vdW-DF2 values are VASP's, shifted by our DFT code's difference from it on single points in r²SCAN. The HSE06 value comes from the same code and supercells as its levels, with no dispersion forces. The rev-vdW-DF2 value comes from single points in VASP on r²SCAN's structures and spins, at each charge within 0.5 eV of the lowest in r²SCAN. HSE06's and rev-vdW-DF2's formation energies haven't been checked against measurements. HSE06's value rests on elemental Sc, and a hybrid is poorly suited to a metal with partly filled d bands.", "r²SCAN": {"program": "VASP, shifted towards our DFT code", "charge": -1, "energy_eV": 0.4}, "HSE06": {"program": "our DFT code", "charge": -1, "energy_eV": 0.36, "by_charge_with_fermi_level_at_valence_band_top_eV": {"+3": -0.41, "+1": 1.5, "0": 2.79, "−1": 4.27}}, "rev-vdW-DF2": {"program": "VASP, shifted towards our DFT code", "charge": -1, "energy_eV": 0.07}, "agreement": {"on_the_sign": "too near zero to tell", "spread_eV": 0.33, "spread_as_percent_of_the_mean_size": 119}}, "explaining_quantities": {"about": "These are for the first supercell, and the charges that came out stable, except those whose energy is only an estimate. Each functional relaxes from the last one's structure, and stops once it's predicted to gain under 8 meV more (16 in r²SCAN, after its first step), so distances may be a few hundredths of an Å off its own minimum, or still the last one's. One k-point can split bonds that should be equal, by as much as 6% for a soft centre in a narrow gap, and so a splitting of that size doesn't show a real distortion. A guest's move off its site may be false too. Orbitals are Kohn–Sham ones at the supercell's one k-point, which misses the band edges, and count from that functional's own valence-band top with no correction for the cell's charge, so they aren't transition levels. The nearest atoms needn't all be bonded.", "host_band_edges_on_r²SCAN's_structure_with_the_mean_potentials_aligned": {"r²SCAN": {"valence_band_top_eV": 0.0, "conduction_band_bottom_eV": 6.6}, "HSE06": {"valence_band_top_eV": -0.89, "conduction_band_bottom_eV": 6.9}}, "host_static_permittivity_in_r²SCAN_principal_values": [4.4, 4.4, 4.6], "r²SCAN": {"moments_and_shares": "within VASP's atomic spheres", "nearest_atoms_of_the_replaced_atom_Å": {"O": [1.61, 1.61, 1.62, 1.62]}, "by_charge": {"+3": {"nearest_atoms_Å": {"O": [1.86, 1.91, 2.36, 2.39]}, "guest_off_its_site_Å": 1.85, "largest_move_of_a_host_atom_Å": 1.45, "the_cell's_moment_μB": 2, "moment_on_the_guest_μB": 0.01, "highest_filled_orbital": {"eV": 0.77, "percent_on_the_guest": 1}, "lowest_empty_orbital": {"eV": 3.71, "percent_on_the_guest": 6}}, "0": {"nearest_atoms_Å": {"O": [1.9, 1.9, 1.92, 2.14]}, "guest_off_its_site_Å": 0.39, "largest_move_of_a_host_atom_Å": 0.52, "percent_of_the_trapped_carrier_on_the_guest": 2}, "-1": {"nearest_atoms_Å": {"O": [1.94, 1.95, 1.96, 1.96]}, "guest_off_its_site_Å": 0.19, "largest_move_of_a_host_atom_Å": 0.5, "the_cell's_moment_μB": 0, "highest_filled_orbital": {"eV": 0.69, "percent_on_the_guest": 0}, "lowest_empty_orbital": {"eV": 7.18, "percent_on_the_guest": 2}}}}, "HSE06": {"moments_and_shares": "Hirshfeld's and Voronoi's, in our DFT code", "nearest_atoms_of_the_replaced_atom_Å": {"O": [1.61, 1.61, 1.61, 1.61]}, "by_charge": {"+3": {"nearest_atoms_Å": {"O": [1.84, 1.9, 2.36, 2.37]}, "guest_off_its_site_Å": 1.85, "largest_move_of_a_host_atom_Å": 1.44, "the_cell's_moment_μB": 2, "moment_on_the_guest_μB": 0.03, "highest_filled_orbital": {"eV": 0.83, "percent_on_the_guest": 0}, "lowest_empty_orbital": {"eV": 5.66, "percent_on_the_guest": 6}}, "+1": {"nearest_atoms_Å": {"O": [1.86, 1.9, 2.15, 2.32]}, "guest_off_its_site_Å": 1.56, "largest_move_of_a_host_atom_Å": 1.15, "the_cell's_moment_μB": 0, "highest_filled_orbital": {"eV": 0.38, "percent_on_the_guest": 1}, "lowest_empty_orbital": {"eV": 6.43, "percent_on_the_guest": 11}}, "0": {"nearest_atoms_Å": {"O": [1.88, 1.88, 1.91, 2.12]}, "guest_off_its_site_Å": 0.38, "largest_move_of_a_host_atom_Å": 0.51, "the_cell's_moment_μB": 1, "moment_on_the_guest_μB": 0.0, "highest_filled_orbital": {"eV": 0.33, "percent_on_the_guest": 1}, "lowest_empty_orbital": {"eV": 1.81, "percent_on_the_guest": 1}}, "-1": {"nearest_atoms_Å": {"O": [1.92, 1.92, 1.94, 1.94]}, "guest_off_its_site_Å": 0.19, "largest_move_of_a_host_atom_Å": 0.48, "the_cell's_moment_μB": 0, "highest_filled_orbital": {"eV": 0.7, "percent_on_the_guest": 1}, "lowest_empty_orbital": {"eV": 8.4, "percent_on_the_guest": 1}}}}, "DD-RSH-CAM": {"moments_and_shares": "Hirshfeld's and Voronoi's, in our DFT code", "nearest_atoms_of_the_replaced_atom_Å": {"O": [1.59, 1.59, 1.59, 1.59]}, "by_charge": {"+3": {"nearest_atoms_Å": {"O": [1.84, 1.89, 2.27, 2.36]}, "guest_off_its_site_Å": 1.88, "largest_move_of_a_host_atom_Å": 1.56, "the_cell's_moment_μB": 2, "moment_on_the_guest_μB": 0.02, "highest_filled_orbital": {"eV": 0.83, "percent_on_the_guest": 2}, "lowest_empty_orbital": {"eV": 10.15, "percent_on_the_guest": 16}}, "0": {"nearest_atoms_Å": {"O": [1.87, 1.88, 1.89, 2.14]}, "guest_off_its_site_Å": 0.4, "largest_move_of_a_host_atom_Å": 0.55, "the_cell's_moment_μB": 1, "moment_on_the_guest_μB": 0.01, "highest_filled_orbital": {"eV": 0.38, "percent_on_the_guest": 1}, "lowest_empty_orbital": {"eV": 6.18, "percent_on_the_guest": 3}}, "-1": {"nearest_atoms_Å": {"O": [1.91, 1.92, 1.92, 1.93]}, "guest_off_its_site_Å": 0.2, "largest_move_of_a_host_atom_Å": 0.51, "the_cell's_moment_μB": 0, "highest_filled_orbital": {"eV": 0.79, "percent_on_the_guest": 1}, "lowest_empty_orbital": {"eV": 11.55, "percent_on_the_guest": 1}}}}}, "structure": {"host": {"relaxed_in": "r²SCAN", "relaxed_by": "our DFT code", "cell": {"a": 4.92, "c": 5.416}, "sites": [["Si", "3a", 0.4689, 0, "2/3"], ["O", "6c", 0.1439, 0.7308, 0.5489]], "starting_structure": "a measured one from the Crystallography Open Database"}, "defect_in_r²SCAN": {"supercell_vectors_Å": [[-4.92, -8.521, 0.0], [-9.839, 0.0, 0.0], [0.0, 0.0, -10.832]], "the_16_nearest_atoms_from_the_guest_by_charge_Å": {"+3": [["O", -0.51, -1.6, 0.81], ["O", -0.29, -0.4, -1.85], ["O", 0.21, 1.99, -1.26], ["O", 2.39, 0.09, -0.02], ["O", -2.49, 0.04, -0.14], ["O", 1.34, 0.78, 2.11], ["Si", 0.06, 0.97, -2.59], ["O", -0.94, 1.8, 2.08], ["Si", 2.53, 1.3, 1.11], ["O", -2.9, -0.96, -0.73], ["Si", 0.09, 1.03, 3.11], ["Si", -0.01, -3.05, 1.21], ["O", 2.09, 2.68, 0.42], ["Si", 1.17, 3.25, -0.79], ["O", 2.5, -2.16, -1.29], ["O", -0.5, -0.37, 3.59]], "0": [["O", -0.96, -1.38, -0.88], ["O", -0.96, 1.57, 0.46], ["O", 1.35, -0.42, 1.3], ["O", 1.35, 0.57, -1.57], ["Si", -0.75, 2.56, 1.69], ["Si", 1.87, -1.86, 1.73], ["O", -1.54, -1.76, 2.17], ["Si", -0.75, -2.42, -2.06], ["O", 1.84, -2.85, 0.44], ["Si", 1.88, 2.07, -2.06], ["O", 0.78, 2.61, 2.24], ["O", -1.63, 1.89, -2.54], ["O", 1.85, 3.01, -0.75], ["O", 0.78, -2.51, -2.59], ["O", -3.55, -0.62, 0.96], ["O", 0.9, -2.49, 2.88]], "-1": [["O", -1.07, -1.51, -0.59], ["O", -1.09, 1.51, 0.58], ["O", 1.16, -0.45, 1.52], ["O", 1.14, 0.48, -1.52], ["Si", 1.69, -1.88, 1.9], ["Si", 1.68, 1.91, -1.92], ["Si", -0.91, 2.47, 1.81], ["Si", -0.9, -2.46, -1.84], ["O", 1.68, -2.89, 0.61], ["O", 1.67, 2.92, -0.63], ["O", -1.73, -1.88, 2.36], ["O", -1.75, 1.9, -2.38], ["O", 0.6, 2.57, 2.4], ["O", 0.61, -2.57, -2.44], ["O", -3.71, -0.7, 1.12], ["O", -3.72, 0.73, -1.13]]}}}, "notes": {"on all the methods": ["Charges from +3 to −1 were calculated, in a supercell of 72 atoms whose images lie 9.8 Å apart. There, at one mean-value k-point, away from Γ, VASP relaxed 67 defect structures with PBEsol, and then, with r²SCAN, the best at each charge that the defect held. A relaxation stops, often at its first step in the second functional, once it is predicted to gain under 4 meV more in the first or 8 meV in the second (16 after its first step), and that gain is counted. One that runs out of steps may have up to 50 meV left. The size correction (after Kumagai and Oba) uses a static permittivity of 4.4 to 4.6 by axis. Of the structures in PBEsol, 28 began from random distortions, at charges of +3, +2 and −1, and eight of these came to no usable end. Where PBEsol left other forms near the best there, the lowest few were relaxed in r²SCAN too. Last, seven in PBEsol began from the best structure of a nearby charge, which led to a lower state at a charge of +3. That stage, with its finds carried to nearby charges, lowered the first supercell's own state by 0.42 eV at +3. Since the first supercell's size can decide between close structures, one more of them, at a charge of +3, was relaxed in r²SCAN in a larger one too. No clearly lower state came of that. After all that, two more structures were supplied, since other runs of ours suggested a lower state or a further stable charge. At +3 and +2 there were two that we had reached by relaxations, at this charge or others, from a structure that our searches by DFT had found for another guest in this crystal. Each was relaxed in r²SCAN in the first supercell and, if it was sound there, in the larger one, which decides. That lowered r²SCAN's own state by 1.11 eV at +3. At +2 it gave no clearly lower state that is counted in r²SCAN.", "The search didn't go past a charge of +3, at which two O are bonded to each other. Such a state can often take a further hole, so a higher charge may be stable.", "At a charge of +3 and +2 the larger supercell changed the energy by far more than is usual, so the two cells may have relaxed to different structures, and the energies and levels there are less sure.", "Only the nearest neighbours are listed, so longer bonds may be left out.", "Every value leaves out spin–orbit coupling, which in r²SCAN hardly changes the host's gap.", "The host was relaxed with its symmetry kept. On a coarser k-mesh that both codes took, VASP's gap with the supercell's PAW files differs from our DFT code's in HSE06 by −0.005 eV (−0.1%), and in DD-RSH-CAM by −0.001 eV (+0.0%).", "DD-RSH-CAM's share of exact exchange comes from the electronic permittivity in r²SCAN, and wasn't made self-consistent. Fitted to the screening in the random-phase approximation on r²SCAN's bands, its inverse range is 1.42 Å⁻¹.", "The search can still miss a lower structure. In 91 settled defects of a random sample, twelve further random starting structures at each charge that they held lowered the least energy at some Fermi level by over 0.1 eV in 11, in r²SCAN's first supercell. The median of those falls was 0.4 eV (17% of the gap), and the largest 1.9 eV. Counting unstable charges too, 27 of 424 states fell by over 0.1 eV. This record's values include no such further random structures.", "At a charge of +3, the search's last stage replaced its earlier state, for a gain of under 0.5 eV. That earlier state could still be the lower in a larger supercell or a hybrid.", "To scale any error here, 0.1 eV is 1.3% of this crystal's gap in HSE06. The tests and other runs of ours that the methods' notes cite mostly used earlier builds of the programs."], "on r²SCAN": ["Aligned by the mean electrostatic potential, HSE06's valence-band top lies 0.89 eV below r²SCAN's, and its conduction-band bottom 0.30 eV above r²SCAN's, whose gap is 6.60 eV with the supercell's settings. Unless it is said below, a deep level stays put while those edges move, so its depth changes by that edge's shift.", "With r²SCAN, VASP also relaxed the states that are stable or nearly so in a larger supercell, of 162 atoms whose images lie 13.8 Å apart, and corrected them likewise. That changed their energies by +1.07 eV at +3, +0.80 eV at +2, −0.26 eV at +1, −0.12 eV at 0 with the hole trapped and −0.06 eV at −1. The results include those changes, while the structures and the relaxation that follows a capture are the first cell's. Any other charge takes the change of the nearest one that was repeated without a trapped carrier. Counting from the valence-band top, the first cell alone gave (+3/0) unsettled at 1.01 eV; (0/−1) at 2.48 eV.", "The level (+3/0) isn't settled, since if the localised hole comes out too deep, it comes out too near the valence band. The crossing (+3/−1) doesn't depend on that, and lies 1.10 eV above the valence-band top. At the level (0/−1) the hole is localised on a single O (one with 1 Sc and 1 Si neighbours). Its energy is taken from the orbital that it empties, in the distorted cell with that orbital filled, since r²SCAN would spread it out, and moves with the valence-band top from r²SCAN to HSE06.", "At a charge of −1, it has 4 O at 1.95 Å, where Si had 4 O at 1.61 Å. At a charge of +3, with two unpaired electrons and 98% of the atoms' spin on two O, it has 2 O at 1.86 to 1.91 Å, where Si had 4 O at 1.61 Å (of which 2 O are now 2.50 to 3.14 Å away), and lies 1.9 Å off the site, and one O atom has moved 1.4 Å off its site, and two O have formed a bond of 1.22 Å. At a charge of 0 the defect has the localised hole. 83% of its orbital is on one O, with 6% on another O nearby. The first O's bond to Si, of 1.58 Å, lengthens by 0.09 Å, and its bond to Sc, of 1.96 Å, lengthens by 0.18 Å.", "At a charge of +1 it or the atoms near it can rearrange, but the best such structure that was found misses being stable by 0.49 eV where it comes nearest: it has 3 O at 1.87 to 2.17 Å, where Si had 4 O at 1.61 Å (of which 1 O is now 2.62 Å away), and lies 1.6 Å off the site, and one O atom has moved 1.0 Å off its site, and two O have formed a bond of 1.49 Å.", "At a charge of 0 the defect can capture an electron from the conduction-band bottom, which frees 5.25 eV. The atoms then move, by 2.5 amu^½ Å in mass-weighted distance, and give 1.39 eV to phonons, so the emission peaks at 3.86 eV. Of that relaxation, 0.40 eV is the correction for the cell's size, mostly for the ions' polarisation beyond it. The motion and its forces are only those within the cell. By the forces that set off that motion, the phonons' mean energy is 82 meV, and so the Huang–Rhys factor is 17. That makes the band 0.80 eV wide at half its height in the cold, and 0.83 eV at 300 K. The two states' parabolas cross 2.7 eV up, which is the classical barrier to capture without light. Any error in HSE06's gap passes into these energies. Stiff modes rule the phonons' mean energy, so the Huang–Rhys factor is a lower bound. In our tests of an earlier version of this method in GaN, emission peaks were 0.15 to 0.9 eV too low, or 4 to 26% of its gap.", "Where Sc has a partly filled d or f shell, its levels are less sure, since r²SCAN misplaces such a shell.", "By this method a hole also traps itself in the perfect crystal, by 0.68 eV, so no more than the rest of its depth binds it to the defect.", "These numbers aren't settled, and are only for information. Counted from the valence-band top, the runs put the level (+3/0) at 0.61 eV.", "O₂ is taken as no richer than at 1000 K and 1 bar, and all else is at 0 K. With the Fermi level less than 2.14 eV below the conduction-band bottom its energy is below zero, so it would form until it had pushed the Fermi level back.", "The supercell's shape and volume were held, and the strain around this Sc reaches its images, so the formation energies may be too high or too low.", "The size correction reaches 1.6 eV in the first supercell, so the energy at a charge of +3 is less sure. HSE06 often makes so wide a gap too narrow, by a few tenths of an eV or, in the widest, by over 2 eV, so levels may lie further from one edge or both than is given, and one just inside the true gap may be missed. The edges' error also passes into the formation energies of charged states, and of those with a shallow or localised carrier.", "At a charge of +3, some of the holes are in a bond between the host's own O atoms. In r²SCAN the lowest such bond that we found in the perfect crystal, calculated likewise, has its own level (+2/0) 1.00 eV below the valence-band top.", "The chemical potentials rest on energies at 0 K in r²SCAN, by our DFT code, of the elements, the host and any competing phases, each relaxed within its symmetry and searched for lower magnetic states in small cells. Those phases were picked from lists of known and predicted crystals by earlier calculations and learned potentials' estimates, so one may have been missed. Unmeasured cells that seem to be only the host with a little of the guest weren't counted."], "on HSE06": ["Our DFT code then relaxed the perfect cell and twelve of the defect's structures in HSE06, on the same lattice. The perfect cell's atoms moved by up to 0.02 Å, which gained 0.04 eV, and the defect's structures were given the same moves beforehand. The valence-band top and the gap of 7.82 eV are HSE06's by our DFT code for the crystal's own cell, whose atoms were relaxed likewise, but on a k-mesh and with its symmetry kept. That widened the gap by 0.03 eV.", "At each structure's end our DFT code searched for a lower electronic state, with the net spin free. The atoms were held in that search, so it can miss a state that is lower only once they have moved. For the states that count it found none more than 0.03 eV lower.", "At a charge of +3 the defect was also relaxed from the structure and spin that it first had in DD-RSH-CAM, which gave no clearly lower state that it holds tightly. At a charge of +2 the defect was also relaxed from the structure and spin that it first had in DD-RSH-CAM, which gave no clearly lower state that it holds tightly. At a charge of +1 the defect was also relaxed from the structure and spin that it first had in DD-RSH-CAM, which gave the state that counts, whose gain on relaxing is from there. Last, this hybrid relaxed the defect straight from each supplied structure. At +3 that gave the state that counts, whose gain on relaxing is from there. At +2 that gave no clearly lower state that is counted.", "With r²SCAN, VASP also relaxed the states that are stable or nearly so in a larger supercell, of 162 atoms whose images lie 13.8 Å apart, and corrected them likewise. That changed their energies by +1.07 eV at +3, +0.80 eV at +2, −0.26 eV at +1, −0.12 eV at 0 and −0.06 eV at −1. HSE06 wasn't run in that cell, and its energies at those charges are given the same changes. Any other charge takes the change of the nearest one that was repeated without a trapped carrier. Where its own hole is spread and not trapped, that state takes the change of the one without it.", "As the Fermi level rises through the gap, the defect's charge goes from +3 to +1, then 0, then −1. (+3/+1) lies 0.95 eV above the valence-band top and 6.87 eV below the conduction-band bottom. It takes more than one electron at once (negative U), and there the charge +2 lies 0.60 eV higher. (+1/0) lies 1.29 eV above the valence-band top and 6.53 eV below the conduction-band bottom. (0/−1) lies 1.48 eV above the valence-band top and 6.35 eV below the conduction-band bottom.", "Counting from the valence-band top, the study from r²SCAN's energies, in HSE06's gap of 7.79 eV on r²SCAN's structure, has (+3/0) unsettled at 0.61 eV; (0/−1) at 2.54 eV. That study's energy at a charge of 0 isn't plain r²SCAN's, whose self-interaction tends to spread a carrier. The trapped hole's energy is taken from its orbital, as calculated in the same structure without that carrier.", "At a charge of −1, it has 4 O at 1.93 Å, where Si had 4 O at 1.61 Å. At a charge of 0, with one unpaired electron and 78% of the atoms' spin on one O, it has 4 O at 1.88 to 2.12 Å, where Si had 4 O at 1.61 Å, and lies 0.4 Å off the site. At a charge of +1, it has 3 O at 1.86 to 2.15 Å, where Si had 4 O at 1.61 Å (of which 1 O is now 2.76 Å away), and lies 1.6 Å off the site, and 4 O atoms have moved 0.9 to 1.2 Å off their sites, and two O have formed a bond of 1.45 Å. At a charge of +3, with two unpaired electrons and 96% of the atoms' spin on two O, it has 2 O at 1.84 to 1.90 Å, where Si had 4 O at 1.61 Å (of which 2 O are now 2.53 to 3.14 Å away), and lies 1.9 Å off the site, and one O atom has moved 1.4 Å off its site, and two O have formed a bond of 1.19 Å.", "The defect's own relaxation in HSE06 gained 0.07 eV at +3, 0.10 eV at +2, 0.37 eV at +1, 0.01 eV at 0 and 0.03 eV at −1. With self-interaction taken out, the study in r²SCAN traps a hole 2.54 eV from the valence-band top, at a charge of 0. Methods can differ by half an eV or more on such a carrier, even on one structure.", "At a charge of 0 the defect can capture an electron from the conduction-band bottom, which frees 6.35 eV. The atoms then move, by 2.5 amu^½ Å in mass-weighted distance, and give 1.43 eV to phonons, so the emission peaks at 4.92 eV. Of that relaxation, 0.39 eV is the correction for the cell's size, mostly for the ions' polarisation beyond it. The motion and its forces are only those within the cell. By the forces that set off that motion, the phonons' mean energy is 85 meV, and so the Huang–Rhys factor is 17. That makes the band 0.82 eV wide at half its height in the cold, and 0.85 eV at 300 K. The two states' parabolas cross 4.2 eV up, which is the classical barrier to capture without light. Any error in HSE06's gap passes into these energies. Stiff modes rule the phonons' mean energy, so the Huang–Rhys factor is a lower bound. This hybrid's light, as it's calculated here, wasn't checked against measurement.", "Where Sc has a partly filled d or f shell, its levels are less sure, since its starting structures and spins come mostly from semilocal functionals, and a hybrid too can misplace such a shell. At a charge of +1 even the tetrahedra far from the defect turn, though they keep their bonds, so the energy there depends more than usual on the cell's size.", "The charge 0 is stable by only 0.09 eV, which is within this method's error, so it may not be stable at all. In the study in r²SCAN, the last hole at a charge of +1 is bound hardly more deeply, if at all, than one that traps itself in the perfect crystal, which gains 0.68 eV with its self-interaction avoided. So it may belong or pass to the host, and that charge may not be stable. HSE06 often makes so wide a gap too narrow, by a few tenths of an eV or, in the widest, by over 2 eV, so levels may lie further from one edge or both than is given, and one just inside the true gap may be missed.", "The search can miss holes that are trapped on separate anions, and the hybrid was given a further start for them only where its notes say so, on one choice of atoms. So a state with several holes may lie lower than any here, by some tenths of an eV or more, which would move or add levels on the valence band's side.", "This Sc has no valence electron left to give once the defect's charge is −1, so at +1 the further holes are on the host's atoms."], "on DD-RSH-CAM": ["Our DFT code then relaxed the perfect cell and 13 of the defect's structures in DD-RSH-CAM, on the same lattice. The perfect cell's atoms moved by up to 0.10 Å, which gained 1.10 eV, and the defect's structures were given the same moves beforehand. The valence-band top and the gap of 10.96 eV are DD-RSH-CAM's by our DFT code for the crystal's own cell, whose atoms were relaxed likewise, but on a k-mesh and with its symmetry kept. That widened the gap by 0.13 eV. DD-RSH-CAM's share of exact exchange falls from 100% at short range to 42% at long range, which is the inverse of the crystal's electronic permittivity, and is half way between at 0.3 Å.", "At each structure's end our DFT code searched for a lower electronic state, with the net spin free. The atoms were held in that search, so it can miss a state that is lower only once they have moved. For the states that count it found none more than 0.03 eV lower.", "At a charge of +3 the defect was also relaxed from the structure and spin that it first had in HSE06, which gave no clearly lower state that it holds tightly. At a charge of +2 the defect was also relaxed from the structure and spin that it first had in HSE06, which gave no clearly lower state that it holds tightly. At a charge of +1 the defect was also relaxed from the structure and spin that it first had in HSE06, which gave no clearly lower state that it holds tightly. At a charge of +1 the defect was also relaxed from this hybrid's state at a charge of 0, with a further hole put on another O nearby, which gave no clearly lower state with that hole trapped. Last, this hybrid relaxed the defect straight from each supplied structure. At +3 that gave the state that counts, whose gain on relaxing is from there. At +2 that gave no clearly lower state that is counted.", "With r²SCAN, VASP also relaxed the states that are stable or nearly so in a larger supercell, of 162 atoms whose images lie 13.8 Å apart, and corrected them likewise. That changed their energies by +1.07 eV at +3, +0.80 eV at +2, −0.26 eV at +1, −0.12 eV at 0 and −0.06 eV at −1. DD-RSH-CAM wasn't run in that cell, and its energies at those charges are given the same changes. Any other charge takes the change of the nearest one that was repeated without a trapped carrier. Where its own hole is spread and not trapped, that state takes the change of the one without it.", "As the Fermi level rises through the gap, the defect's charge goes from +3 to 0, then −1. (+3/0) lies 3.08 eV above the valence-band top and 7.89 eV below the conduction-band bottom. It takes more than one electron at once (negative U), and there the charge +2 lies 0.54 eV higher and +1 lies 0.11 eV higher. (0/−1) lies 3.71 eV above the valence-band top and 7.25 eV below the conduction-band bottom.", "Counting from the valence-band top, the study from r²SCAN's energies, in HSE06's gap of 7.8 eV, has (+3/0) unsettled at 0.61 eV; (0/−1) at 2.54 eV. That puts (0/−1) 5.25 eV below HSE06's conduction-band bottom. That study's energy at a charge of 0 isn't plain r²SCAN's, whose self-interaction tends to spread a carrier. The trapped hole's energy is taken from its orbital, as calculated in the same structure without that carrier.", "At a charge of −1, it has 4 O at 1.92 Å, where Si had 4 O at 1.59 Å. At a charge of 0, with one unpaired electron and 89% of the atoms' spin on one O, it has 4 O at 1.87 to 2.14 Å, where Si had 4 O at 1.59 Å, and lies 0.4 Å off the site. At a charge of +3, with two unpaired electrons and 98% of the atoms' spin on two O, it has 2 O at 1.84 to 1.89 Å, where Si had 4 O at 1.59 Å (of which 2 O are now 2.65 to 3.17 Å away), and lies 1.9 Å off the site, and one O atom has moved 1.6 Å off its site, and two O have formed a bond of 1.16 Å.", "At a charge of +1 it can rearrange, but the best such structure that was found misses being stable by 0.11 eV where it comes nearest: it has 3 O at 1.85 to 2.12 Å, where Si had 4 O at 1.59 Å (of which 1 O is now 2.72 Å away), and lies 1.5 Å off the site, and 3 O atoms have moved 0.8 to 1.1 Å off their sites, and two O have formed a bond of 1.42 Å.", "The defect's own relaxation in DD-RSH-CAM gained 0.86 eV at +3, 1.11 eV at +2, 0.39 eV at +1, 0.11 eV at 0 and 0.09 eV at −1. With self-interaction taken out, the study in r²SCAN traps a hole 2.54 eV from the valence-band top, at a charge of 0. Methods can differ by half an eV or more on such a carrier, even on one structure.", "At a charge of 0 the defect can capture an electron from the conduction-band bottom, which frees 7.25 eV. The atoms then move, by 2.5 amu^½ Å in mass-weighted distance, and give 1.78 eV to phonons, so the emission peaks at 5.47 eV. Of that relaxation, 0.41 eV is the correction for the cell's size, mostly for the ions' polarisation beyond it. The motion and its forces are only those within the cell. By the forces that set off that motion, the phonons' mean energy is 87 meV, and so the Huang–Rhys factor is 20. That makes the band 0.93 eV wide at half its height in the cold, and 0.96 eV at 300 K. The two states' parabolas cross 4.2 eV up, which is the classical barrier to capture without light. Any error in DD-RSH-CAM's gap passes into these energies. Stiff modes rule the phonons' mean energy, so the Huang–Rhys factor is a lower bound. This hybrid's light, as it's calculated here, wasn't checked against measurement.", "Where Sc has a partly filled d or f shell, its levels are less sure, since its starting structures and spins come mostly from semilocal functionals, and a hybrid too can misplace such a shell.", "In the study in r²SCAN, the last hole at a charge of +3 is bound hardly more deeply, if at all, than one that traps itself in the perfect crystal, which gains 0.68 eV with its self-interaction avoided. So it may belong or pass to the host, and that charge may not be stable. In our tests on oxides of Zn, Cd or main-group metals, DD-RSH-CAM's gap was usually wider than the measured one, in nine of them by 0.7 eV on average. So this gap may be too wide, and levels may lie nearer one edge or both than is given.", "The search can miss holes that are trapped on separate anions, and the hybrid was given a further start for them only where its notes say so, on one choice of atoms. So a state with several holes may lie lower than any here, by some tenths of an eV or more, which would move or add levels on the valence band's side.", "At a charge of +3, some of the holes are in a bond between the host's own O atoms. We have no sound result for such a bond in the perfect crystal, which may form it as readily, so a level at which it forms may be the host's rather than the guest's.", "A further hole began with its spin parallel to the others. "]}, "run_times": ["HSE06 single point, with a search for lower states, in our DFT code (72 atoms): 142 s on 8 vCPUs (AMD EPYC).", "HSE06 relaxation, with a search for lower states, in our DFT code, 3 runs (72 atoms): 133 to 753 s each on 8 vCPUs (AMD EPYC, Intel Xeon).", "HSE06 band edges of the host in our DFT code (9 atoms): 10 s on 16 vCPUs (AMD EPYC).", "HSE06 relaxation of the host's own cell in our DFT code (9 atoms): 19 s on 8 vCPUs (AMD EPYC).", "HSE06 band edges of the host in our DFT code (9 atoms): 29 s on 8 vCPUs (Intel Xeon).", "HSE06 relaxation, with a search for lower states, in our DFT code, 9 runs (72 atoms): 13 to 41 s each on one H200.", "DD-RSH-CAM single point, with a search for lower states, in our DFT code (72 atoms): 212 s on 8 vCPUs (AMD EPYC).", "DD-RSH-CAM relaxation, with a search for lower states, in our DFT code, 4 runs (72 atoms): 233 to 2,012 s each on 8 vCPUs (AMD EPYC, Intel Xeon).", "DD-RSH-CAM band edges of the host in our DFT code (9 atoms): 22 s on 16 vCPUs (AMD EPYC).", "DD-RSH-CAM relaxation of the host's own cell in our DFT code (9 atoms): 56 s on 8 vCPUs (AMD EPYC).", "DD-RSH-CAM band edges of the host in our DFT code (9 atoms): 30 s on 8 vCPUs (AMD EPYC).", "DD-RSH-CAM relaxation, with a search for lower states, in our DFT code, 9 runs (72 atoms): 22 to 74 s each on one H200.", "HSE06 relaxation, with a search for lower states, in our DFT code, 2 runs (72 atoms): 19 to 28 s each on one H100.", "HSE06 single point, with a search for lower states, in our DFT code (72 atoms): 14 s on one H200.", "DD-RSH-CAM relaxation, with a search for lower states, in our DFT code, 2 runs (72 atoms): 51 to 63 s each on one H100.", "DD-RSH-CAM single point, with a search for lower states, in our DFT code (72 atoms): 14 s on one H200.", "HSE06 single point of a reference in our DFT code, 2 runs (2 atoms): 11 to 34 s each on 8 vCPUs (AMD EPYC).", "r²SCAN single point, with a search for lower states, in our DFT code, 4 runs (72 atoms): 26 to 269 s each on 8 vCPUs (AMD EPYC, AMD EPYC 9755, Intel Xeon).", "r²SCAN single point of a reference in our DFT code, 2 runs (2 atoms): 3 to 11 s each on 8 vCPUs (AMD EPYC)."]}